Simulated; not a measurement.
{"title": "H₂O breaking the Si–N back bond of (*N)₂SiF₂, on amorphous Si₃N₄ with 4.3 NH₂ and 4.3 NH per nm² (after 1 HF), at site 1", "sort": "cleavage of a back bond", "process": "chemical etching, by neutral molecules or atoms in a vacuum, with no ions, light or solvent", "equation": "(*N)₂SiF₂ + H₂O(g) → (*N)SiF₂(OH) + *NH", "notation": "A star marks an atom that is bound to the rest of the solid, a dot a dangling bond, and (g) one molecule or atom in the gas.", "surface": "amorphous Si₃N₄ with 4.3 NH₂ and 4.3 NH per nm². On the reacting Si atom, F took the place of NH₂. The surface had already been through (*N)₃SiF + HF(g) → (*N)₂SiF₂ + *NH. Each earlier step gave the lowest such product that a search found, whatever its barrier. The values are those of this slab's site 1 alone, and a glass's other sites can differ widely, even with the same formula.", "molecules": ["H₂O, water"], "series": [{"series": "A molecule breaks one of a surface atom's bonds (the proton's relay: none; the surface: amorphous Si₃N₄ with 4.3 NH₂ and 4.3 NH per nm²; the site: 1; the bond: to *N (a back bond); the atom's end groups: F₂; the atom's bonds to the solid: 2; the earlier steps: 1 × HF)", "what_changes": "the etchant", "here": "H₂O"}, {"series": "A molecule breaks one of a surface atom's bonds (the etchant: H₂O; the proton's relay: none; the atom's end groups: F₂; the atom's bonds to the solid: 2; the earlier steps: 1 × HF; the kind of bond: one to the solid)", "what_changes": "the surface and its site, and where an atom has unlike bonds the one that breaks", "here": "amorphous Si₃N₄ with 4.3 NH₂ and 4.3 NH per nm²; site 1; (*N)₂SiF₂; bond to *N (a back bond)"}, {"series": "A molecule breaks one of a surface atom's bonds (the etchant: H₂O; the proton's relay: none; the surface: amorphous Si₃N₄ with 4.3 NH₂ and 4.3 NH per nm²; the site: 1; the atom's end groups at first: F; the kind of bond: one to the solid; the earlier steps' gas: HF)", "what_changes": "the number of earlier steps on that atom", "here": "1, (*N)₂SiF₂, bond to *N (a back bond)"}], "method": {"slab": "The slab was cut from a glass that learned NEP potentials quenched from the melt, and that r²SCAN+rVV10 relaxed to zero stress. Its lower part is held, and the cut bonds there are capped with H. The learned PET-MAD-S 1.6 annealed both the glass and the slab's top, and r²SCAN+rVV10 then chose among several forms. For this record DFT relaxed all but the 39 held atoms of the slab's 105 (Si₃₁N₄₅H₂₇F₂), in a periodic cell of 10.73 by 10.87 Å at 87° (1.16 nm²) that is 22.5 Å high. The cell's sides and the held atoms' places were set beforehand, with our DFT code, another plane-wave PAW code.", "dft": "Plane-wave PAW DFT in VASP 6.6.1, with a cutoff of 500 eV, the Γ point alone, Gaussian smearing of 0.01 eV and a dipole correction. Each gas is one molecule in a box, at the same cutoff. The PAW datasets are VASP's F_GW_new, H_GW, N_GW_new, O_GW_new and Si, whose projectors are applied in real space on slabs. Structures were converged on r²SCAN+rVV10's own forces, to 0.03 eV/Å unless a doubt says otherwise, by our optimiser, in which a learned potential only chooses the next point. Each energy is then a single point from a fresh start, with its total moment held at a whole number. Where a closed shell on a slab had orbitals that polarise easily, or a narrow gap, a start with opposed moments was tried too, and a triplet if that won, if the gap was narrow or, in r²SCAN+rVV10, if one atom had filled and empty levels close together. A molecule with a small gap was tried at other total moments. Other methods began from r²SCAN+rVV10's moments, and on a slab kept an open shell's total. The lowest state is given, and that search can miss a lower one. The values in HSE06-D3(BJ), rev-vdW-DF2 and RPBE are such single points on r²SCAN+rVV10's structures, and not those methods' own minima or saddles. RPBE has no dispersion term, so can put a state that dispersion binds, as it does a large adsorbed molecule, far too high. The values on a finer k-mesh are single points on the same structures. Short launches in RPBE start each run, seed its spins, and print the charges of r²SCAN+rVV10's orbitals, which they then hold still. Their energies and forces, of which VASP can warn, aren't used. HSE06's exact exchange is on VASP's coarser grid (PRECFOCK = Fast), which by an estimate puts about 1% of such cases off by 0.02 to 0.05 eV, or over 10% of a small value.", "search": "Paths were searched with the potential PET-MAD (PET-MAD-S 1.6, learned from r²SCAN without spin), with D3(BJ) added. From 2 choices of reacting atoms it relaxed 173 poses with the bonds half made, tried to climb from 23 of them to saddles, and drove the bonds from 16 other starts, and found 36 paths, repeats included. 5 of the lowest paths were then tried in DFT. The record gives one that runs downhill from the gas if there is one, and otherwise the lowest, preferring those without side reactions. Each saddle has a negative curvature in DFT, and was followed down on both sides. A lower path, or another reaction altogether, may exist. Any barrier between the gas and the path's start wasn't searched for in DFT. Beside those counts, a second search from 34 new starts, with another learned potential, offered DFT two further paths. The path that is given came from it. The lowest product was also sought by a second search, from new starts.", "zero_point_terms": "They are harmonic, from the vibrations of 10 atoms at and around the reacting bonds, with all the others held. DFT's are from central differences of 0.03 Å, which soften the turning of an X–H, so that a free H₂'s or HF's reads up to about 200i cm⁻¹. "}, "known_errors": ["Where 17 saddles from the same search were set against experiments, mostly for small molecules on silicon and metals, r²SCAN+rVV10's energy from the gas was off by 0.38 eV on average (70% of their mean size), and too low in 16. Against seven measured activation energies of eliminations from silanes, halodisilanes and germanes in the gas, r²SCAN+rVV10 with zero-point terms was off by 0.18 eV on average (8%), and missed our mark on the changes between like reactions (0.28 eV off, or about 100% of their mean size). On those molecules ωB97M-V (7%) and CCSD(T) (5%) met our marks. The highest step of one atom's removal didn't predict the measured activation energies of eight whole etches of Si and SiO₂, and missed our mark. Three of those, all by halogens or their atoms, had a stage for which no path to a stable product was found, and the other five were off by 0.8 eV on average (about 80%). These checks, and any counts of repeated searches, are from calculations in our DFT code, another code. The quickest 26 of 28 steps that were searched afresh in both codes had the same sort of outcome, though in one a search found only a part of the path. Their r²SCAN+rVV10 barriers and other energies differed by a mean 0.018 eV (under 2%), and by at most 0.05 eV but for two reaction energies (0.13 and 0.28 eV), whose searches probably found different products. The other 2 weren't compared.", "In a random 44 steps with a whole barrier, a harder search from another seed moved that by a mean 0.04 eV (3%), and lowered no highest saddle by over 0.05 eV, but in two it found only a barrier 0.3 or 0.5 eV (5 or 48%) higher. Of eight with a partial or stray path, it lowered one by 1.05 eV (75% of those barriers' mean). Of 11 with no barrier, it gave a saddle in one. ", "Energies are electronic ones, extrapolated to no smearing, with no zero-point, thermal or entropy terms and no spin–orbit coupling. They hold for this slab and coverage, and the slab's size wasn't varied for this case.", "A surface that earlier steps prepared may not be in its lowest form. "], "doubts": ["This is one patch of 1.2 nm² of one glass, whose sites differ from each other and from other patches'. Its top has tetrahedra that share an edge, which may be unusually reactive."], "reacting_bonds": {"mechanism_searched": "The reacting Si atom gains OH, and the N atom from which it parts gains H.", "site_and_mechanism": "directly", "bonds_to_form": ["Si71–O106", "N70–H107"], "bonds_to_break": ["O106–H107", "Si71–N70"]}, "outcome": "Two saddles were found on the path.", "values": [{"quantity": "barrier", "definition": "The energy of saddle 1 less that of the adsorbed complex. It's the path's largest rise from a minimum to a later saddle. The path itself starts 0.17 eV above the latter, and no barrier between those two was calculated.", "eV": {"r²SCAN+rVV10": 1.68, "HSE06-D3(BJ)": 1.77, "rev-vdW-DF2": 1.6, "RPBE": 1.7, "r²SCAN+rVV10 on a finer k-mesh": 1.68}, "agreement": "The slab's 3 methods with dispersion span 0.17 eV, or 10% of r²SCAN+rVV10's value.", "zero_point_term_to_add_eV": {"r²SCAN+rVV10": -0.09}}, {"quantity": "saddle's energy from the gas", "definition": "The energy of saddle 1 less that of the reactants apart. It's negative where the saddle lies below the gas's level.", "eV": {"r²SCAN+rVV10": 1.0, "HSE06-D3(BJ)": 1.13, "rev-vdW-DF2": 1.0, "RPBE": 1.51, "r²SCAN+rVV10 on a finer k-mesh": 1.01}, "agreement": "The slab's 3 methods with dispersion agree on the sign, and span 0.13 eV, or 13% of r²SCAN+rVV10's value. RPBE, without dispersion, has the same sign as r²SCAN+rVV10.", "zero_point_term_to_add_eV": {"r²SCAN+rVV10": 0.0}}, {"quantity": "reverse barrier", "definition": "The energy of saddle 1 less that of the path's end. It's the largest such rise on the way back from the path's end.", "eV": {"r²SCAN+rVV10": 1.48, "HSE06-D3(BJ)": 1.53, "rev-vdW-DF2": 1.32, "RPBE": 1.45, "r²SCAN+rVV10 on a finer k-mesh": 1.47}, "agreement": "The slab's 3 methods with dispersion span 0.21 eV, or 14% of r²SCAN+rVV10's value.", "zero_point_term_to_add_eV": {"r²SCAN+rVV10": -0.13}}, {"quantity": "adsorption energy", "definition": "The energy of the adsorbed complex less that of the reactants apart. It's negative where the gas binds, before it reacts. Only places near the reacting sites were searched.", "eV": {"r²SCAN+rVV10": -0.67, "HSE06-D3(BJ)": -0.64, "rev-vdW-DF2": -0.6, "RPBE": -0.19, "r²SCAN+rVV10 on a finer k-mesh": -0.67}, "agreement": "The slab's 3 methods with dispersion agree on the sign, and span 0.07 eV, or 10% of r²SCAN+rVV10's value. RPBE, without dispersion, has the same sign as r²SCAN+rVV10.", "zero_point_term_to_add_eV": {"r²SCAN+rVV10": 0.09}}, {"quantity": "reaction energy", "definition": "The energy of the path's end less that of the reactants apart. It's negative where the step releases energy. The product is the minimum in which this path ends, and may not be the lowest.", "eV": {"r²SCAN+rVV10": -0.48, "HSE06-D3(BJ)": -0.4, "rev-vdW-DF2": -0.32, "RPBE": 0.06, "r²SCAN+rVV10 on a finer k-mesh": -0.47}, "agreement": "The slab's 3 methods with dispersion agree on the sign, and span 0.16 eV, or 33% of r²SCAN+rVV10's value. RPBE, without dispersion, has the opposite sign to r²SCAN+rVV10.", "zero_point_term_to_add_eV": {"r²SCAN+rVV10": 0.12}}, {"quantity": "reaction energy to the lowest product found", "definition": "The same equation's energy, to the lowest product of a separate search over sites and conformers, which a learned potential proposed and DFT relaxed. No path to that product was calculated. This case's series take this value. Its route or site: directly. In it N66 is bonded to H107, Si63 and Si51; Si71 is bonded to F104, F103, O106 and N70; O106 is bonded to H108 and Si71; H107 is bonded to N66.", "eV": {"r²SCAN+rVV10": -1.35, "HSE06-D3(BJ)": -1.28, "rev-vdW-DF2": -1.24, "RPBE": -1.03, "r²SCAN+rVV10 on a finer k-mesh": -1.34}, "agreement": "The slab's 3 methods with dispersion agree on the sign, and span 0.11 eV, or 8% of r²SCAN+rVV10's value. RPBE, without dispersion, has the same sign as r²SCAN+rVV10."}], "rate_constants": {"about": "log₁₀ of rates in s⁻¹ over one saddle at one site, by harmonic transition-state theory. Each takes its method's energies, and r²SCAN+rVV10's quantum vibrations of the atoms that the zero-point terms cover, with those under 50 cm⁻¹ raised to that. The spread is that of the methods with dispersion. It isn't the whole error, since tunnelling, other paths, anharmonic motion and the other atoms' entropy are left out. None is given where a barrier is too low for the theory, or from a molecule that the method binds by under 3kT. They haven't been checked against measurements, and aren't rates of growth or etching.", "tables": [{"of": "From the gas over saddle 1. It's for a free site and an ideal gas at 1 Torr, and holds while adsorbed molecules mostly desorb again. None is given where they would mostly fill the site.", "rates": [{"celsius": 25, "log10_per_second": {"r²SCAN+rVV10": null, "HSE06-D3(BJ)": -16.7, "rev-vdW-DF2": -14.5, "RPBE": -23.1}}, {"celsius": 250, "log10_per_second": {"r²SCAN+rVV10": -7.5, "HSE06-D3(BJ)": -8.7, "rev-vdW-DF2": -7.5, "RPBE": -12.4}, "spread_in_decades": 1.2}, {"celsius": 600, "log10_per_second": {"r²SCAN+rVV10": -3.6, "HSE06-D3(BJ)": -4.3, "rev-vdW-DF2": -3.6, "RPBE": -6.5}, "spread_in_decades": 0.7}]}, {"of": "From the adsorbed complex over saddle 1. The molecule can desorb instead, so this doesn't rank gases by how readily they react.", "rates": [{"celsius": 25, "log10_per_second": {"r²SCAN+rVV10": -14.7, "HSE06-D3(BJ)": -16.2, "rev-vdW-DF2": -13.4, "RPBE": -15.0}, "spread_in_decades": 2.8}, {"celsius": 250, "log10_per_second": {"r²SCAN+rVV10": -3.2, "HSE06-D3(BJ)": -4.1, "rev-vdW-DF2": -2.5, "RPBE": null}, "spread_in_decades": 1.6}, {"celsius": 600, "log10_per_second": {"r²SCAN+rVV10": 2.9, "HSE06-D3(BJ)": 2.4, "rev-vdW-DF2": 3.3, "RPBE": null}, "spread_in_decades": 0.9}]}, {"of": "Backwards from the path's end over saddle 1.", "rates": [{"celsius": 25, "log10_per_second": {"r²SCAN+rVV10": -10.3, "HSE06-D3(BJ)": -11.1, "rev-vdW-DF2": -7.7, "RPBE": -9.8}, "spread_in_decades": 3.4}, {"celsius": 250, "log10_per_second": {"r²SCAN+rVV10": -0.3, "HSE06-D3(BJ)": -0.8, "rev-vdW-DF2": 1.2, "RPBE": 0.0}, "spread_in_decades": 2.0}, {"celsius": 600, "log10_per_second": {"r²SCAN+rVV10": 5.1, "HSE06-D3(BJ)": 4.8, "rev-vdW-DF2": 6.0, "RPBE": 5.3}, "spread_in_decades": 1.2}]}]}, "states": {"about": "All of these are r²SCAN+rVV10's, unless a key names another method. An atom's number is its place in the cell, and a bonded neighbour is any atom within about 1.3 times the sum of the covalent radii, which at a saddle can be a mere contact. Energies count from the surface before the step, with any arriving gas far away. An imaginary wavenumber is from DFT's curvature along a direction that the optimiser's model gave, so its size is roughly a lower limit. Stiff vibrations are the harmonic ones above 1300 cm⁻¹, of the atoms around the reacting bonds alone. A slab's gap and edges are those of the whole thin slab at its k-points, surface states and underside included, so they aren't the material's own. Where a molecule has no bound empty level, its LUMO is a state of its box. The dipole is the whole cell's, and is positive where its positive end is on top. Bader's charges are from VASP's smooth valence density, in basins that critic2 found, and in tests lay up to 0.23 e from those of our DFT code (about 6% of Si's, and 10% of H's). ", "in_order": [{"state": "the surface before the step", "is": "a minimum", "lengths_Å": {"Si71–N70": 1.72}, "bonded_neighbours_Å": {"N70": "Si71 1.72, Si69 1.74, Si60 1.78", "Si71": "F104 1.59, F103 1.60, N70 1.72, N66 1.73"}, "bader_charges_e": {"N70": -2.32, "Si71": 3.19}, "gap_eV": {"r²SCAN+rVV10": 3.91, "HSE06-D3(BJ)": 4.62}, "band_edges_from_the_vacuum_eV": {"r²SCAN+rVV10": {"highest_filled": -5.0, "lowest_empty": -1.09}, "HSE06-D3(BJ)": {"highest_filled": -5.64, "lowest_empty": -1.02}}, "dipole_e_Å": 0.17}, {"state": "the arriving gas", "is": "a molecule of H₂O", "lengths_Å": {"O106–H107": 0.96}, "stiff_vibrations_per_cm": [1629, 3778, 3882], "bonded_neighbours_Å": {"O106": "H107 0.96, H108 0.96", "H107": "O106 0.96"}, "bader_charges_e": {"O106": -1.25, "H107": 0.62}, "homo_lumo_gap_eV": {"r²SCAN+rVV10": 7.19, "HSE06-D3(BJ)": 7.95}}, {"state": "the adsorbed complex", "is": "a minimum off the path, the lowest that was found with the gas whole, which may lie at another site", "energy_eV": -0.67, "lengths_Å": {"O106–H107": 0.99, "H107–N72": 1.87, "O106–H87": 2.05}, "stiff_vibrations_per_cm": [1668, 3281, 3806], "bonded_neighbours_Å": {"N72": "H90 1.01, Si69 1.77, Si59 1.78", "H87": "N68 1.02", "O106": "H108 0.96, H107 0.99", "H107": "O106 0.99"}, "bader_charges_e": {"N72": -1.92, "H87": 0.52, "O106": -1.31, "H107": 0.66, "sum over the atoms from the gas": -0.03}, "gap_eV": {"r²SCAN+rVV10": 3.91, "HSE06-D3(BJ)": 4.64}, "dipole_e_Å": 0.15}, {"state": "the path's start", "is": "a minimum", "energy_eV": -0.51, "lengths_Å": {"Si71–O106": 3.79, "N70–H107": 2.09, "O106–H107": 0.98, "Si71–N70": 1.73}}, {"state": "saddle 1", "is": "a saddle", "energy_eV": 1.0, "lengths_Å": {"Si71–O106": 1.92, "N70–H107": 1.23, "O106–H107": 1.28, "Si71–N70": 1.87}, "angles_deg": {"H107–O106–Si71": 74, "N70–Si71–O106": 75, "O106–H107–N70": 133, "Si71–N70–H107": 77}, "imaginary_wavenumber_per_cm": 1025, "stiff_vibrations_per_cm": [1458, 1790, 3787], "bonded_neighbours_Å": {"N70": "H107 1.23, Si69 1.78, Si60 1.80, Si71 1.87", "Si71": "F104 1.61, F103 1.62, N66 1.81, N70 1.87, O106 1.92", "O106": "H108 0.96, Si71 1.92", "H107": "N70 1.23"}, "bader_charges_e": {"N70": -2.19, "Si71": 3.19, "O106": -1.34, "H107": 0.56, "sum over the atoms from the gas": -0.16}, "gap_eV": {"r²SCAN+rVV10": 3.9, "HSE06-D3(BJ)": 4.6}, "dipole_e_Å": 0.13}, {"state": "intermediate 1", "is": "a minimum", "energy_eV": 0.58, "lengths_Å": {"Si71–O106": 1.71, "N70–H107": 1.03, "O106–H107": 2.09, "Si71–N70": 1.95}}, {"state": "saddle 2", "is": "a saddle", "energy_eV": 0.62, "lengths_Å": {"Si71–O106": 1.7, "N70–H107": 1.02, "O106–H107": 2.03, "Si71–N70": 2.17}, "angles_deg": {"H107–O106–Si71": 81, "N70–Si71–O106": 80, "O106–H107–N70": 106, "Si71–N70–H107": 92}, "stiff_vibrations_per_cm": [3396, 3792], "bonded_neighbours_Å": {"N70": "H107 1.02, Si69 1.79, Si60 1.81, Si71 2.17", "Si71": "F104 1.62, F103 1.65, O106 1.70, N66 1.82, N70 2.17", "O106": "H108 0.96, Si71 1.70", "H107": "N70 1.02"}, "bader_charges_e": {"N70": -2.01, "Si71": 3.17, "O106": -1.39, "H107": 0.47, "sum over the atoms from the gas": -0.32}, "gap_eV": {"r²SCAN+rVV10": 3.81, "HSE06-D3(BJ)": 4.57}, "dipole_e_Å": 0.08}, {"state": "the path's end", "is": "a minimum", "energy_eV": -0.48, "lengths_Å": {"Si71–O106": 1.62, "N70–H107": 1.02, "O106–H107": 2.71, "Si71–N70": 3.48}, "stiff_vibrations_per_cm": [3343, 3418], "bonded_neighbours_Å": {"N70": "H107 1.02, Si69 1.72, Si60 1.78", "Si71": "F104 1.59, F103 1.60, O106 1.62, N66 1.72", "O106": "H108 0.98, Si71 1.62", "H107": "N70 1.02"}, "bader_charges_e": {"N70": -1.94, "Si71": 3.22, "O106": -1.48, "H107": 0.42, "sum over the atoms from the gas": -0.41}, "gap_eV": {"r²SCAN+rVV10": 3.98, "HSE06-D3(BJ)": 4.71}, "dipole_e_Å": 0.02}]}, "structures": {"about": "Positions in Å of the reacting groups and the atoms that hold them, with the vacuum along +z. The minima and saddles are r²SCAN+rVV10's. The slab is periodic in its plane, so two bonded atoms may be printed a cell apart.", "the path's start": "Si60 4.52 10.66 12.19; N66 2.92 13.52 12.64; Si69 2.21 9.42 12.88; N70 3.24 10.72 13.45; Si71 2.82 12.34 13.88; F103 3.87 12.75 15.03; F104 1.44 12.36 14.67; O106 5.46 10.07 15.38; H107 4.61 10.32 14.98; H108 5.59 10.71 16.09", "saddle 1": "Si60 4.55 10.66 12.18; N66 2.88 13.47 12.65; Si69 2.23 9.43 12.80; N70 3.26 10.73 13.44; Si71 2.83 12.42 14.13; F103 4.05 13.19 14.86; F104 1.32 12.74 14.58; O106 2.94 11.27 15.67; H107 3.32 10.56 14.66; H108 2.06 10.97 15.93", "saddle 2": "Si60 4.56 10.66 12.17; N66 2.87 13.46 12.64; Si69 2.23 9.40 12.81; N70 3.28 10.70 13.45; Si71 2.94 12.68 14.28; F103 3.96 13.87 14.81; F104 1.36 12.76 14.62; O106 3.36 11.84 15.70; H107 3.70 10.37 14.33; H108 2.66 11.22 15.96", "the path's end": "Si60 4.51 10.62 12.22; N66 2.98 13.81 12.80; Si69 2.21 9.29 12.90; N70 3.35 10.39 13.55; Si71 3.13 13.73 14.51; F103 3.87 14.99 15.16; F104 1.72 13.49 15.21; O106 4.10 12.53 15.01; H107 3.80 9.92 14.35; H108 3.77 11.71 14.58"}, "run_times": ["r²SCAN+rVV10 relaxation in VASP, with the learned potential PET-MAD choosing the steps (103 atoms): 862 s on 16 vCPUs (AMD EPYC).", "r²SCAN+rVV10 single point in VASP, after a rough start in RPBE, 24 runs (103 to 108 atoms): 144 to 311 s each on 32 vCPUs (AMD EPYC, Intel Xeon).", "search for the lowest product with the learned potential PET-MAD and D3(BJ), 2 runs (105 to 108 atoms): 610 to 1,011 s each on 16 vCPUs (AMD EPYC).", "r²SCAN+rVV10 relaxation in VASP, with the learned potential PET-MAD choosing the steps, 12 runs (103 to 108 atoms): 157 to 396 s each on 32 vCPUs (AMD EPYC, Intel Xeon).", "r²SCAN+rVV10 relaxation of a molecule in VASP, with the learned potential PET-MAD choosing the steps, 2 runs (2 to 3 atoms): 79 to 112 s each on 8 vCPUs (AMD EPYC).", "r²SCAN+rVV10 single point of a molecule in VASP, after a rough start in RPBE, 3 runs (2 to 3 atoms): 53 to 94 s each on 8 vCPUs (AMD EPYC, Intel Xeon).", "relaxations with the learned potential PET-MAD and D3(BJ) (105 atoms): 538 s on 8 vCPUs (AMD EPYC).", "search for the step's paths with the learned potential PET-MAD and D3(BJ) (108 atoms): 4,141 s on 16 vCPUs (AMD EPYC).", "starts for a second search with the learned potential PET-MAD and D3(BJ) (108 atoms): 551 s on 8 vCPUs (Intel Xeon).", "searches for saddles and their ends with a learned potential, and not DFT (108 atoms): 67 s on one shared H100.", "single points on a second search's paths with the learned potential PET-MAD and D3(BJ) (108 atoms): 114 s on 4 vCPUs (Intel Xeon).", "r²SCAN+rVV10 search for saddles and their ends in VASP, with the learned potential PET-MAD choosing the steps (108 atoms): 4,424 s on 32 vCPUs (AMD EPYC).", "first guesses at the step's saddles with the learned potential PET-MAD and D3(BJ) (108 atoms): 324 s on 16 vCPUs (Intel Xeon).", "relaxations with a learned potential, and not DFT (108 atoms): 42 s on one shared H100.", "checks of the proposed structures with the learned potential PET-MAD and D3(BJ) (108 atoms): 26 s on 8 vCPUs (Intel Xeon).", "rev-vdW-DF2 single point in VASP, after a rough start in RPBE, 6 runs (105 to 108 atoms): 121 to 148 s each on 16 vCPUs (AMD EPYC, Intel Xeon).", "RPBE single point in VASP, after a rough start in RPBE, 6 runs (105 to 108 atoms): 96 to 919 s each on 16 vCPUs (AMD EPYC, Intel Xeon).", "HSE06-D3(BJ) single point in VASP, after a rough start in RPBE, 6 runs (105 to 108 atoms): 168 to 314 s each on 32 vCPUs (AMD EPYC, Intel Xeon).", "rev-vdW-DF2 single point of a molecule in VASP, after a rough start in RPBE (3 atoms): 38 s on 8 vCPUs (Intel Xeon).", "RPBE single point of a molecule in VASP, after a rough start in RPBE (3 atoms): 19 s on 8 vCPUs (Intel Xeon).", "HSE06-D3(BJ) single point of a molecule in VASP, after a rough start in RPBE (3 atoms): 25 s on 8 vCPUs (Intel Xeon).", "r²SCAN+rVV10 force constants by finite differences in VASP, 5 runs (105 to 108 atoms): 1,682 to 3,649 s each on 32 vCPUs (AMD EPYC, Intel Xeon).", "r²SCAN+rVV10 force constants by finite differences in VASP (3 atoms): 425 s on 8 vCPUs (Intel Xeon)."]}